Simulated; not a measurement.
{"formula": "PtS", "space_group": "P4_2/mmc", "property": "point defect", "of": {"defect": "Se on S's site"}, "method": {"name": "r²SCAN supercell at one k-point, searched from several starting structures in PBEsol, corrected for its size, and set against HSE06's band edges", "program": "VASP 6.6.1, with our DFT code for the band edges and the permittivity, and pydefect 0.10.1 for the correction", "known_error": "This sort of defect wasn't checked systematically, but donors' levels deeper than 0.1 eV were 0.4 eV from measured ones on average, and anion vacancies' 0.6 eV; formation energies were 0.5 eV off for Schottky and Frenkel pairs, nearly all in halides, and a like calculation of neutral oxygen vacancies was 0.8 eV off."}, "notes": ["Charges from +2 to −2 were calculated, in a supercell of 48 atoms whose images lie 9.9 Å apart. There, at one k-point, VASP relaxed twelve defect structures with PBEsol, and then, with r²SCAN, the best at each charge that the defect held. A relaxation stops, often at its first step in the second functional, once it is predicted to gain under 4 meV more in the first or 8 meV in the second, and that gain is counted. One that runs out of steps may have up to 50 meV left. The size correction (after Kumagai and Oba) uses a static permittivity of 12.3 to 16.5 by axis.", "An electron that might trap itself beside it wasn't sought. Only the nearest neighbours are listed, so longer bonds may be left out."], "caution": "The crystal's structure or ground state is in some doubt; see the notes after the results.", "values": {"host_band_gap_eV": 1.66, "stable_charges": [0], "transition_levels": [], "formation_energy_with_fermi_level_at_valence_band_top_eV": {"0": 0.21}, "formation_energy_with_fermi_level_in_mid_gap_eV": 0.21, "growth_for_these_energies": {"favours_the_defect": "most", "chemical_potentials_from_elements_at_0_K_eV": {"Se": -0.58, "S": -0.88}, "in_equilibrium_with": ["solid PtSe₂ from the Materials Project", "solid Pt₅Se₄ from the Materials Project"]}}, "structure": {"cell": {"a": 3.495, "c": 6.112}, "sites": [["Pt", "2c", 0, 0.5, 0], ["S", "2e", 0, 0, 0.25]], "relaxed_in": "r²SCAN", "starting_structure": "a measured one from the Crystallography Open Database"}, "ground_state": {"method": "r²SCAN", "program": "our DFT code", "energy_above_hull_meV_per_atom": 0, "magnetic_order": "none"}, "notes_on_the_results": {"notes": ["Aligned by the mean electrostatic potential, HSE06's valence-band top lies 0.54 eV below r²SCAN's, and its conduction-band bottom 0.42 eV above r²SCAN's, whose gap is 0.70 eV with the supercell's settings. These values leave out spin–orbit coupling, which narrows the ground state's gap by 0.09 eV. Unless it is said below, a deep level stays put while those edges move, so its depth changes by that edge's shift.", "The defect is neutral at every Fermi level, with no level in the gap.", "At a charge of 0, it has 4 Pt at 2.39 Å, where S had 4 Pt at 2.32 Å.", "The remaining notes are on the crystal's structure and ground state.", "Learned potentials relaxed some other structures of this formula and put them higher, and DFT didn't calculate them, so one may still be lower.", "At its size, the gap in r²SCAN is typically 20 to 40% too narrow, by our tests, and can be under half the real one."]}, "run_times": {"this_property": ["Our DFT code, r²SCAN single point (4 atoms, 128 k-points): 1 s on 4 vCPUs (AMD EPYC).", "Our DFT code, HSE06 single point with band energies (4 atoms, 216 k-points, bands at 2 k-points): 30 s on 16 vCPUs (AMD EPYC).", "Our DFT code, r²SCAN single point with band energies (4 atoms, 405 k-points, bands at 4 k-points): 3 s on 4 vCPUs (AMD EPYC).", "Our DFT code, r²SCAN DFPT Γ-point phonons, permittivity and Born charges with their ground state (4 atoms, 486 k-points, 800-point k-mesh for the field's response in a reduced basis): 63 s on 16 vCPUs (AMD EPYC).", "pydefect, finite-size charge corrections, 11 runs: 2 s each on 4 vCPUs (Intel Xeon), summing to 22 s.", "Its runs, timed or not, include those on the perfect crystal, and any on an element, but not those behind its hull of competing phases."]}}